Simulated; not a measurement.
{"formula": "KNaTiS3", "space_group": "Cmcm", "property": "Bader charges", "method": {"name": "r²SCAN+rVV10, with Bader's analysis of the density", "program": "our DFT code", "known_error": "In our tests on over 100 crystals, our DFT code's and VASP's mean charges of an element differed by 0.01 e in the median, and by about 0.3 e at most, in perchlorates, where our DFT code's match a calculation with all the electrons."}, "notes": ["A Bader charge is not an oxidation state: in a salt it's usually smaller, and in an alloy it also counts how the atoms share the space.", "Our own script averages the atoms' charges, and gives any maximum of the density on a bond between two like atoms of a non-metal or metalloid to those atoms.", "The remaining notes are on the crystal's structure and ground state.", "The gap in r²SCAN+rVV10 is typically 20 to 30% too narrow, by our tests."], "values": {"mean_charges_e": {"K": 0.86, "Na": 0.85, "Ti": 1.84, "S": -1.18}, "mean_basin_volumes_Å3": {"K": 24.5, "Na": 9.1, "Ti": 9.5, "S": 36.3}}, "structure": {"cell": {"a": 7.067, "b": 13.02, "c": 6.606}, "sites": [["K", "4c", 0, 0.2385, 0.25], ["Na", "4c", 0, 0.5713, 0.25], ["Ti", "4c", 0, 0.9451, 0.25], ["S", "4c", 0, 0.7757, 0.25], ["S", "8e", 0.2237, 0, 0]], "relaxed_in": "r²SCAN+rVV10", "starting_structure": "a calculated one, made by putting other elements into a structure from the Materials Project or the Crystallography Open Database and relaxing it with the learned potential PET-OMat"}, "ground_state": {"method": "r²SCAN+rVV10", "program": "our DFT code", "energy_above_hull_meV_per_atom": 39, "magnetic_order": "none"}, "run_times": {"this_property": ["Our DFT code, r²SCAN+rVV10 single point with Bader charges (12 atoms, 128 k-points): 16 s on 4 vCPUs (AMD EPYC)."]}}